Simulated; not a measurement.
{"series": "A molecule breaks one of a surface atom's bonds (the etchant: HF; the surface: 4H-SiC(0001), with one OH on each top Si atom; the site: 1; the bond: to OH; the atom's end groups: (OH); the atom's bonds to the solid: 3)", "what_changes": "the proton's relay", "about": "These values are gathered from the members' own records, and the series may have further members that aren't given here. A pair of members is compared in the methods that have both. The methods disagree on it if two put it in opposite orders, each by more than any stated margin, and it's otherwise too close to tell if one is within that margin. Signs are counted likewise. A percentage is null where the mean size is within the margin. Agreement between methods doesn't show that they're right.", "quantities": [{"quantity": "the barrier from the lowest earlier minimum on the surface to the saddle, in eV", "methods_and_checks": ["Plane-wave PAW DFT on slabs in VASP 6.6.1, with no zero-point terms. A learned potential proposed the structures, r²SCAN+rVV10 converged them, and any other method is a single point on those. Where 17 saddles from the same search were set against experiments, mostly for small molecules on silicon and metals, r²SCAN+rVV10's energy from the gas was off by 0.38 eV on average (70% of their mean size), and too low in 16. Against seven measured activation energies of eliminations from silanes, halodisilanes and germanes in the gas, r²SCAN+rVV10 with zero-point terms was off by 0.18 eV on average (8%), and missed our mark on the changes between like reactions (0.28 eV off, or about 100% of their mean size). On those molecules ωB97M-V (7%) and CCSD(T) (5%) met our marks. The highest step of one atom's removal didn't predict the measured activation energies of eight whole etches of Si and SiO₂, and missed our mark. Three of those, all by halogens or their atoms, had a stage for which no path to a stable product was found, and the other five were off by 0.8 eV on average (about 80%). These checks, and any counts of repeated searches, are from calculations in our DFT code, another code. The quickest 26 of 28 steps that were searched afresh in both codes had the same sort of outcome, though in one a search found only a part of the path. Their r²SCAN+rVV10 barriers and other energies differed by a mean 0.018 eV (under 2%), and by at most 0.05 eV but for two reaction energies (0.13 and 0.28 eV), whose searches probably found different products. The other 2 weren't compared. RPBE has no dispersion term, so can put a state that dispersion binds, as it does a large adsorbed molecule, far too high. The methods' agreement is therefore also counted without it. A value “on a cluster” is a hybrid's on the slab, corrected to the named method on a cluster that is cut from it, and so isn't independent of that hybrid's."], "members": [{"member": "H₂O", "note": "Its own record lists a doubt.", "r²SCAN+rVV10": 1.53, "CCSD(T) on a cluster": 1.7, "HSE06-D3(BJ)": 1.66, "rev-vdW-DF2": 1.53, "RPBE": 2.26, "ωB97M-V on a cluster": 1.62}, {"member": "none", "note": "Its own record lists a doubt.", "r²SCAN+rVV10": 1.57, "CCSD(T) on a cluster": 1.69, "HSE06-D3(BJ)": 1.68, "rev-vdW-DF2": 1.52, "RPBE": 1.98, "ωB97M-V on a cluster": 1.58}], "agreement": {"margin": 0.03, "all methods but CCSD(T) on a cluster and RPBE and ωB97M-V on a cluster": {"on_each_member's_sign": {"agree": 2, "disagree": 0}, "on_each_pair's_order": {"agree": 0, "disagree": 0, "too_close_to_tell": 1}}, "all methods": {"on_each_member's_sign": {"agree": 2, "disagree": 0}, "on_each_pair's_order": {"agree": 0, "disagree": 1}}, "HSE06-D3(BJ) against r²SCAN+rVV10": {"on_each_member's_sign": {"agree": 2, "disagree": 0}, "on_each_pair's_order": {"agree": 0, "disagree": 0, "too_close_to_tell": 1}, "mean_difference": 0.12, "mean_absolute_difference_as_percent_of_the_mean_size": 7.7, "mean_absolute_difference_in_changes_between_members_as_percent_of_their_mean_size": 50.0}, "rev-vdW-DF2 against r²SCAN+rVV10": {"on_each_member's_sign": {"agree": 2, "disagree": 0}, "on_each_pair's_order": {"agree": 0, "disagree": 0, "too_close_to_tell": 1}, "mean_difference": -0.025, "mean_absolute_difference_as_percent_of_the_mean_size": 1.6, "mean_absolute_difference_in_changes_between_members_as_percent_of_their_mean_size": 125.0}, "CCSD(T) on a cluster against r²SCAN+rVV10": {"on_each_member's_sign": {"agree": 2, "disagree": 0}, "on_each_pair's_order": {"agree": 0, "disagree": 0, "too_close_to_tell": 1}, "mean_difference": 0.145, "mean_absolute_difference_as_percent_of_the_mean_size": 9.4, "mean_absolute_difference_in_changes_between_members_as_percent_of_their_mean_size": 125.0}, "RPBE against r²SCAN+rVV10": {"on_each_member's_sign": {"agree": 2, "disagree": 0}, "on_each_pair's_order": {"agree": 0, "disagree": 1}, "mean_difference": 0.57, "mean_absolute_difference_as_percent_of_the_mean_size": 36.8, "mean_absolute_difference_in_changes_between_members_as_percent_of_their_mean_size": 800.0}, "ωB97M-V on a cluster against r²SCAN+rVV10": {"on_each_member's_sign": {"agree": 2, "disagree": 0}, "on_each_pair's_order": {"agree": 0, "disagree": 1}, "mean_difference": 0.05, "mean_absolute_difference_as_percent_of_the_mean_size": 3.2, "mean_absolute_difference_in_changes_between_members_as_percent_of_their_mean_size": 200.0}}}, {"quantity": "the largest rise on the whole way from the reactants to the products, any desorption included, in eV", "methods_and_checks": ["Plane-wave PAW DFT on slabs in VASP 6.6.1, with no zero-point terms. A learned potential proposed the structures, r²SCAN+rVV10 converged them, and any other method is a single point on those. Where 17 saddles from the same search were set against experiments, mostly for small molecules on silicon and metals, r²SCAN+rVV10's energy from the gas was off by 0.38 eV on average (70% of their mean size), and too low in 16. Against seven measured activation energies of eliminations from silanes, halodisilanes and germanes in the gas, r²SCAN+rVV10 with zero-point terms was off by 0.18 eV on average (8%), and missed our mark on the changes between like reactions (0.28 eV off, or about 100% of their mean size). On those molecules ωB97M-V (7%) and CCSD(T) (5%) met our marks. The highest step of one atom's removal didn't predict the measured activation energies of eight whole etches of Si and SiO₂, and missed our mark. Three of those, all by halogens or their atoms, had a stage for which no path to a stable product was found, and the other five were off by 0.8 eV on average (about 80%). These checks, and any counts of repeated searches, are from calculations in our DFT code, another code. The quickest 26 of 28 steps that were searched afresh in both codes had the same sort of outcome, though in one a search found only a part of the path. Their r²SCAN+rVV10 barriers and other energies differed by a mean 0.018 eV (under 2%), and by at most 0.05 eV but for two reaction energies (0.13 and 0.28 eV), whose searches probably found different products. The other 2 weren't compared. RPBE has no dispersion term, so can put a state that dispersion binds, as it does a large adsorbed molecule, far too high. The methods' agreement is therefore also counted without it. A value “on a cluster” is a hybrid's on the slab, corrected to the named method on a cluster that is cut from it, and so isn't independent of that hybrid's."], "members": [{"member": "H₂O", "note": "Its own record lists a doubt.", "r²SCAN+rVV10": 1.53, "CCSD(T) on a cluster": 1.7, "HSE06-D3(BJ)": 1.66, "rev-vdW-DF2": 1.53, "RPBE": 2.26, "ωB97M-V on a cluster": 1.62}, {"member": "none", "note": "Its own record lists a doubt.", "r²SCAN+rVV10": 1.57, "CCSD(T) on a cluster": 1.69, "HSE06-D3(BJ)": 1.68, "rev-vdW-DF2": 1.52, "RPBE": 1.98, "ωB97M-V on a cluster": 1.58}], "agreement": {"margin": 0.03, "all methods but CCSD(T) on a cluster and RPBE and ωB97M-V on a cluster": {"on_each_member's_sign": {"agree": 2, "disagree": 0}, "on_each_pair's_order": {"agree": 0, "disagree": 0, "too_close_to_tell": 1}}, "all methods": {"on_each_member's_sign": {"agree": 2, "disagree": 0}, "on_each_pair's_order": {"agree": 0, "disagree": 1}}, "HSE06-D3(BJ) against r²SCAN+rVV10": {"on_each_member's_sign": {"agree": 2, "disagree": 0}, "on_each_pair's_order": {"agree": 0, "disagree": 0, "too_close_to_tell": 1}, "mean_difference": 0.12, "mean_absolute_difference_as_percent_of_the_mean_size": 7.7, "mean_absolute_difference_in_changes_between_members_as_percent_of_their_mean_size": 50.0}, "rev-vdW-DF2 against r²SCAN+rVV10": {"on_each_member's_sign": {"agree": 2, "disagree": 0}, "on_each_pair's_order": {"agree": 0, "disagree": 0, "too_close_to_tell": 1}, "mean_difference": -0.025, "mean_absolute_difference_as_percent_of_the_mean_size": 1.6, "mean_absolute_difference_in_changes_between_members_as_percent_of_their_mean_size": 125.0}, "CCSD(T) on a cluster against r²SCAN+rVV10": {"on_each_member's_sign": {"agree": 2, "disagree": 0}, "on_each_pair's_order": {"agree": 0, "disagree": 0, "too_close_to_tell": 1}, "mean_difference": 0.145, "mean_absolute_difference_as_percent_of_the_mean_size": 9.4, "mean_absolute_difference_in_changes_between_members_as_percent_of_their_mean_size": 125.0}, "RPBE against r²SCAN+rVV10": {"on_each_member's_sign": {"agree": 2, "disagree": 0}, "on_each_pair's_order": {"agree": 0, "disagree": 1}, "mean_difference": 0.57, "mean_absolute_difference_as_percent_of_the_mean_size": 36.8, "mean_absolute_difference_in_changes_between_members_as_percent_of_their_mean_size": 800.0}, "ωB97M-V on a cluster against r²SCAN+rVV10": {"on_each_member's_sign": {"agree": 2, "disagree": 0}, "on_each_pair's_order": {"agree": 0, "disagree": 1}, "mean_difference": 0.05, "mean_absolute_difference_as_percent_of_the_mean_size": 3.2, "mean_absolute_difference_in_changes_between_members_as_percent_of_their_mean_size": 200.0}}}, {"quantity": "the saddle's energy from the gas, in eV", "methods_and_checks": ["Plane-wave PAW DFT on slabs in VASP 6.6.1, with no zero-point terms. A learned potential proposed the structures, r²SCAN+rVV10 converged them, and any other method is a single point on those. Where 17 saddles from the same search were set against experiments, mostly for small molecules on silicon and metals, r²SCAN+rVV10's energy from the gas was off by 0.38 eV on average (70% of their mean size), and too low in 16. Against seven measured activation energies of eliminations from silanes, halodisilanes and germanes in the gas, r²SCAN+rVV10 with zero-point terms was off by 0.18 eV on average (8%), and missed our mark on the changes between like reactions (0.28 eV off, or about 100% of their mean size). On those molecules ωB97M-V (7%) and CCSD(T) (5%) met our marks. The highest step of one atom's removal didn't predict the measured activation energies of eight whole etches of Si and SiO₂, and missed our mark. Three of those, all by halogens or their atoms, had a stage for which no path to a stable product was found, and the other five were off by 0.8 eV on average (about 80%). These checks, and any counts of repeated searches, are from calculations in our DFT code, another code. The quickest 26 of 28 steps that were searched afresh in both codes had the same sort of outcome, though in one a search found only a part of the path. Their r²SCAN+rVV10 barriers and other energies differed by a mean 0.018 eV (under 2%), and by at most 0.05 eV but for two reaction energies (0.13 and 0.28 eV), whose searches probably found different products. The other 2 weren't compared. RPBE has no dispersion term, so can put a state that dispersion binds, as it does a large adsorbed molecule, far too high. The methods' agreement is therefore also counted without it. A value “on a cluster” is a hybrid's on the slab, corrected to the named method on a cluster that is cut from it, and so isn't independent of that hybrid's."], "members": [{"member": "H₂O", "note": "Its own record lists a doubt.", "r²SCAN+rVV10": 0.45, "CCSD(T) on a cluster": 0.83, "HSE06-D3(BJ)": 0.71, "rev-vdW-DF2": 0.57, "RPBE": 1.88, "ωB97M-V on a cluster": 0.7}, {"member": "none", "note": "Its own record lists a doubt.", "r²SCAN+rVV10": 1.03, "CCSD(T) on a cluster": 1.28, "HSE06-D3(BJ)": 1.2, "rev-vdW-DF2": 1.02, "RPBE": 1.79, "ωB97M-V on a cluster": 1.14}], "agreement": {"margin": 0.03, "all methods but CCSD(T) on a cluster and RPBE and ωB97M-V on a cluster": {"on_each_member's_sign": {"agree": 2, "disagree": 0}, "on_each_pair's_order": {"agree": 1, "disagree": 0}}, "all methods": {"on_each_member's_sign": {"agree": 2, "disagree": 0}, "on_each_pair's_order": {"agree": 0, "disagree": 1}}, "HSE06-D3(BJ) against r²SCAN+rVV10": {"on_each_member's_sign": {"agree": 2, "disagree": 0}, "on_each_pair's_order": {"agree": 1, "disagree": 0}, "mean_difference": 0.215, "mean_absolute_difference_as_percent_of_the_mean_size": 29.1, "mean_absolute_difference_in_changes_between_members_as_percent_of_their_mean_size": 15.5}, "rev-vdW-DF2 against r²SCAN+rVV10": {"on_each_member's_sign": {"agree": 2, "disagree": 0}, "on_each_pair's_order": {"agree": 1, "disagree": 0}, "mean_difference": 0.055, "mean_absolute_difference_as_percent_of_the_mean_size": 8.8, "mean_absolute_difference_in_changes_between_members_as_percent_of_their_mean_size": 22.4}, "CCSD(T) on a cluster against r²SCAN+rVV10": {"on_each_member's_sign": {"agree": 2, "disagree": 0}, "on_each_pair's_order": {"agree": 1, "disagree": 0}, "mean_difference": 0.315, "mean_absolute_difference_as_percent_of_the_mean_size": 42.6, "mean_absolute_difference_in_changes_between_members_as_percent_of_their_mean_size": 22.4}, "RPBE against r²SCAN+rVV10": {"on_each_member's_sign": {"agree": 2, "disagree": 0}, "on_each_pair's_order": {"agree": 0, "disagree": 1}, "mean_difference": 1.09, "mean_absolute_difference_as_percent_of_the_mean_size": 148.0, "mean_absolute_difference_in_changes_between_members_as_percent_of_their_mean_size": 115.5}, "ωB97M-V on a cluster against r²SCAN+rVV10": {"on_each_member's_sign": {"agree": 2, "disagree": 0}, "on_each_pair's_order": {"agree": 1, "disagree": 0}, "mean_difference": 0.18, "mean_absolute_difference_as_percent_of_the_mean_size": 24.3, "mean_absolute_difference_in_changes_between_members_as_percent_of_their_mean_size": 24.1}}}, {"quantity": "the adsorption energy, in eV", "methods_and_checks": ["Plane-wave PAW DFT on slabs in VASP 6.6.1, with no zero-point terms. A learned potential proposed the structures, r²SCAN+rVV10 converged them, and any other method is a single point on those. Where 17 saddles from the same search were set against experiments, mostly for small molecules on silicon and metals, r²SCAN+rVV10's energy from the gas was off by 0.38 eV on average (70% of their mean size), and too low in 16. Against seven measured activation energies of eliminations from silanes, halodisilanes and germanes in the gas, r²SCAN+rVV10 with zero-point terms was off by 0.18 eV on average (8%), and missed our mark on the changes between like reactions (0.28 eV off, or about 100% of their mean size). On those molecules ωB97M-V (7%) and CCSD(T) (5%) met our marks. The highest step of one atom's removal didn't predict the measured activation energies of eight whole etches of Si and SiO₂, and missed our mark. Three of those, all by halogens or their atoms, had a stage for which no path to a stable product was found, and the other five were off by 0.8 eV on average (about 80%). These checks, and any counts of repeated searches, are from calculations in our DFT code, another code. The quickest 26 of 28 steps that were searched afresh in both codes had the same sort of outcome, though in one a search found only a part of the path. Their r²SCAN+rVV10 barriers and other energies differed by a mean 0.018 eV (under 2%), and by at most 0.05 eV but for two reaction energies (0.13 and 0.28 eV), whose searches probably found different products. The other 2 weren't compared. RPBE has no dispersion term, so can put a state that dispersion binds, as it does a large adsorbed molecule, far too high. The methods' agreement is therefore also counted without it. A value “on a cluster” is a hybrid's on the slab, corrected to the named method on a cluster that is cut from it, and so isn't independent of that hybrid's."], "members": [{"member": "H₂O", "note": "Its own record lists a doubt.", "r²SCAN+rVV10": -1.08, "CCSD(T) on a cluster": -0.87, "HSE06-D3(BJ)": -0.95, "rev-vdW-DF2": -0.96, "RPBE": -0.38, "ωB97M-V on a cluster": -0.92}, {"member": "none", "note": "Its own record lists a doubt.", "r²SCAN+rVV10": -0.54, "CCSD(T) on a cluster": -0.41, "HSE06-D3(BJ)": -0.48, "rev-vdW-DF2": -0.5, "RPBE": -0.18, "ωB97M-V on a cluster": -0.44}], "agreement": {"margin": 0.03, "all methods but CCSD(T) on a cluster and RPBE and ωB97M-V on a cluster": {"on_each_member's_sign": {"agree": 2, "disagree": 0}, "on_each_pair's_order": {"agree": 1, "disagree": 0}}, "all methods": {"on_each_member's_sign": {"agree": 2, "disagree": 0}, "on_each_pair's_order": {"agree": 1, "disagree": 0}}, "HSE06-D3(BJ) against r²SCAN+rVV10": {"on_each_member's_sign": {"agree": 2, "disagree": 0}, "on_each_pair's_order": {"agree": 1, "disagree": 0}, "mean_difference": 0.095, "mean_absolute_difference_as_percent_of_the_mean_size": 11.7, "mean_absolute_difference_in_changes_between_members_as_percent_of_their_mean_size": 13.0}, "rev-vdW-DF2 against r²SCAN+rVV10": {"on_each_member's_sign": {"agree": 2, "disagree": 0}, "on_each_pair's_order": {"agree": 1, "disagree": 0}, "mean_difference": 0.08, "mean_absolute_difference_as_percent_of_the_mean_size": 9.9, "mean_absolute_difference_in_changes_between_members_as_percent_of_their_mean_size": 14.8}, "CCSD(T) on a cluster against r²SCAN+rVV10": {"on_each_member's_sign": {"agree": 2, "disagree": 0}, "on_each_pair's_order": {"agree": 1, "disagree": 0}, "mean_difference": 0.17, "mean_absolute_difference_as_percent_of_the_mean_size": 21.0, "mean_absolute_difference_in_changes_between_members_as_percent_of_their_mean_size": 14.8}, "RPBE against r²SCAN+rVV10": {"on_each_member's_sign": {"agree": 2, "disagree": 0}, "on_each_pair's_order": {"agree": 1, "disagree": 0}, "mean_difference": 0.53, "mean_absolute_difference_as_percent_of_the_mean_size": 65.4, "mean_absolute_difference_in_changes_between_members_as_percent_of_their_mean_size": 63.0}, "ωB97M-V on a cluster against r²SCAN+rVV10": {"on_each_member's_sign": {"agree": 2, "disagree": 0}, "on_each_pair's_order": {"agree": 1, "disagree": 0}, "mean_difference": 0.13, "mean_absolute_difference_as_percent_of_the_mean_size": 16.0, "mean_absolute_difference_in_changes_between_members_as_percent_of_their_mean_size": 11.1}}}, {"quantity": "the reaction energy, in eV", "methods_and_checks": ["Plane-wave PAW DFT on slabs in VASP 6.6.1, with no zero-point terms. A learned potential proposed the structures, r²SCAN+rVV10 converged them, and any other method is a single point on those. Where 17 saddles from the same search were set against experiments, mostly for small molecules on silicon and metals, r²SCAN+rVV10's energy from the gas was off by 0.38 eV on average (70% of their mean size), and too low in 16. Against seven measured activation energies of eliminations from silanes, halodisilanes and germanes in the gas, r²SCAN+rVV10 with zero-point terms was off by 0.18 eV on average (8%), and missed our mark on the changes between like reactions (0.28 eV off, or about 100% of their mean size). On those molecules ωB97M-V (7%) and CCSD(T) (5%) met our marks. The highest step of one atom's removal didn't predict the measured activation energies of eight whole etches of Si and SiO₂, and missed our mark. Three of those, all by halogens or their atoms, had a stage for which no path to a stable product was found, and the other five were off by 0.8 eV on average (about 80%). These checks, and any counts of repeated searches, are from calculations in our DFT code, another code. The quickest 26 of 28 steps that were searched afresh in both codes had the same sort of outcome, though in one a search found only a part of the path. Their r²SCAN+rVV10 barriers and other energies differed by a mean 0.018 eV (under 2%), and by at most 0.05 eV but for two reaction energies (0.13 and 0.28 eV), whose searches probably found different products. The other 2 weren't compared. RPBE has no dispersion term, so can put a state that dispersion binds, as it does a large adsorbed molecule, far too high. The methods' agreement is therefore also counted without it. A value “on a cluster” is a hybrid's on the slab, corrected to the named method on a cluster that is cut from it, and so isn't independent of that hybrid's. A relay comes back unchanged, so it can't change this energy. Any differences here only show which forms of the surface and the product each case's search found."], "members": [{"member": "H₂O", "note": "Its own record lists a doubt.", "r²SCAN+rVV10": -0.16, "CCSD(T) on a cluster": -0.11, "HSE06-D3(BJ)": -0.1, "rev-vdW-DF2": -0.12, "RPBE": -0.29, "ωB97M-V on a cluster": -0.12}, {"member": "none", "note": "Its own record lists a doubt.", "r²SCAN+rVV10": -0.16, "CCSD(T) on a cluster": -0.11, "HSE06-D3(BJ)": -0.1, "rev-vdW-DF2": -0.12, "RPBE": -0.29, "ωB97M-V on a cluster": -0.13}], "agreement": {"margin": 0.03, "all methods but CCSD(T) on a cluster and RPBE and ωB97M-V on a cluster": {"on_each_member's_sign": {"agree": 2, "disagree": 0}, "on_each_pair's_order": {"agree": 0, "disagree": 0, "too_close_to_tell": 1}}, "all methods": {"on_each_member's_sign": {"agree": 2, "disagree": 0}, "on_each_pair's_order": {"agree": 0, "disagree": 0, "too_close_to_tell": 1}}, "HSE06-D3(BJ) against r²SCAN+rVV10": {"on_each_member's_sign": {"agree": 2, "disagree": 0}, "on_each_pair's_order": {"agree": 0, "disagree": 0, "too_close_to_tell": 1}, "mean_difference": 0.06, "mean_absolute_difference_as_percent_of_the_mean_size": 37.5, "mean_absolute_difference_in_changes_between_members_as_percent_of_their_mean_size": null}, "rev-vdW-DF2 against r²SCAN+rVV10": {"on_each_member's_sign": {"agree": 2, "disagree": 0}, "on_each_pair's_order": {"agree": 0, "disagree": 0, "too_close_to_tell": 1}, "mean_difference": 0.04, "mean_absolute_difference_as_percent_of_the_mean_size": 25.0, "mean_absolute_difference_in_changes_between_members_as_percent_of_their_mean_size": null}, "CCSD(T) on a cluster against r²SCAN+rVV10": {"on_each_member's_sign": {"agree": 2, "disagree": 0}, "on_each_pair's_order": {"agree": 0, "disagree": 0, "too_close_to_tell": 1}, "mean_difference": 0.05, "mean_absolute_difference_as_percent_of_the_mean_size": 31.2, "mean_absolute_difference_in_changes_between_members_as_percent_of_their_mean_size": null}, "RPBE against r²SCAN+rVV10": {"on_each_member's_sign": {"agree": 2, "disagree": 0}, "on_each_pair's_order": {"agree": 0, "disagree": 0, "too_close_to_tell": 1}, "mean_difference": -0.13, "mean_absolute_difference_as_percent_of_the_mean_size": 81.2, "mean_absolute_difference_in_changes_between_members_as_percent_of_their_mean_size": null}, "ωB97M-V on a cluster against r²SCAN+rVV10": {"on_each_member's_sign": {"agree": 2, "disagree": 0}, "on_each_pair's_order": {"agree": 0, "disagree": 0, "too_close_to_tell": 1}, "mean_difference": 0.035, "mean_absolute_difference_as_percent_of_the_mean_size": 21.9, "mean_absolute_difference_in_changes_between_members_as_percent_of_their_mean_size": null}}}]}